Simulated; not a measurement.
{"formula": "Ni2Mo3O8", "space_group": "P6_3mc", "property": "relaxed structure and ground state", "method": {"name": "rev-vdW-DF2", "program": "VASP 6.6.1", "in_general": "The crystal is relaxed with density functional theory in VASP, a plane-wave PAW code, using rev-vdW-DF2, a nonlocal van der Waals functional, with spin. DFT starts from a learned potential's guess (PET-MAD or PET-OMat) where that lies near the starting structure, and from the starting structure too where the guess goes far. A few collinear magnetic orders are tried wherever a moment survives, and the relaxation keeps the starting symmetry unless such an order lowers it. All this is at 0 K, for perfectly ordered crystals, without zero-point energy, spin–orbit coupling or a Hubbard U. VASP gives the energies, forces and stresses, and our own optimiser moves the atoms and the cell, with the stress corrected for the finite cutoff.", "caveats": ["This functional's exchange is a GGA's, which makes a magnetic insulator's gap far too narrow, or closes it. In our test rev-vdW-DF2 gave NiCl₂ 1.0 eV, where HSE06 gave 4.2."]}, "notes": ["This functional's exchange is a GGA's, which makes a magnetic insulator's gap far too narrow, or closes it. In our test rev-vdW-DF2 gave NiCl₂ 1.0 eV, where HSE06 gave 4.2."], "values": {"volume_Å3_per_atom": 10.83, "density_g_per_cm3": 6.29, "formation_energy_eV_per_atom": -1.671, "band_gap_eV": 0.25, "least_direct_gap_eV": 0.33, "magnetic_order": "antiferromagnetic", "net_spin_moment_μB_per_formula_unit": 0.0, "largest_atomic_spin_moment_μB": 1.45}, "structure": {"cell": {"a": 5.757, "c": 9.809}, "sites": [["Ni", "2b", "1/3", "2/3", 0], ["Ni", "2b", "1/3", "2/3", 0.4375], ["Mo", "6c", 0.1463, 0.8537, 0.701], ["O", "2a", 0, 0, 0.0578], ["O", "2b", "1/3", "2/3", 0.8043], ["O", "6c", 0.17, 0.83, 0.3181], ["O", "6c", 0.4888, 0.5112, 0.5821]], "relaxed_in": "rev-vdW-DF2", "starting_structure": "a calculated one from the Materials Cloud three-dimensional crystals database, as copied in the data set Massive Atomic Diversity", "before_relaxation": {"space_group": "P6_3mc", "cell": {"a": 5.716, "c": 9.748}, "sites": [["Ni", "2b", "1/3", "2/3", 0], ["Ni", "2b", "1/3", "2/3", 0.4347], ["Mo", "6c", 0.1466, 0.8534, 0.6994], ["O", "2a", 0, 0, 0.0565], ["O", "2b", "1/3", "2/3", 0.8033], ["O", "6c", 0.1706, 0.8294, 0.3167], ["O", "6c", 0.4892, 0.5108, 0.58]]}}, "notes_on_the_results": {"notes": ["Relaxed Ni₂Mo₃O₈: space group P6_3mc, 26 atoms in the primitive cell, 10.83 Å³ per atom, 6.29 g/cm³", "Neighbours: Ni1 has 4 O (1 at 1.92 and 3 at 1.95 Å) [NiO₄ tetrahedron, angles 104 to 114°]. Ni2 has 6 O (3 at 2.01 and 3 at 2.10 Å) [NiO₆ octahedron, angles 79 to 95°]. Mo has 6 O at 1.96 to 2.12 Å and 2 Mo at 2.53 Å [MoO₆ octahedron, angles 79 to 100°]. O1 has 3 Mo at 2.03 Å. O2 has 1 Ni at 1.92 Å and 3 Mo at 2.12 Å. O3 has 2 Mo at 1.96 Å and 1 Ni at 2.01 Å. O4 has 2 Ni at 1.95 and 2.10 Å and 2 Mo at 2.09 Å. The shortest Ni–Mo distance is 3.19 Å and Ni–Ni 3.38 Å.", "DFT ends in this structure both from the starting structure and from a learned potential's guess.", "Formation energy: −1.671 eV per atom, from ferromagnetic fcc Ni (space group Fm-3m), bcc Mo (space group Im-3m) and O₂ molecules.", "Magnetism: antiferromagnetic, with no net moment. Spins are opposed in 1/3 of the Ni1–Ni2 pairs at 3.38 Å and in none at 4.29 Å. The spins form (100) layers 1.7 to 3.3 Å apart, two up and two down. The moments within atomic spheres, whose radii are about 0.4 of each atom's shortest bond and so grow with it, are Ni1 ±1.39; Ni2 ±1.45; O2 ±0.05; O3 ±0.05; O4 ±0.13 and ±0.02 μB.", "This is the lowest state found from 16 collinear starts. On the structure relaxed from parallel spins, rougher runs with fewer k-points give the states these energies in meV per Ni, by the share of Ni1–Ni2 pairs that are opposed: all at 3.39 Å and all at 4.24 Å, 0; half at 3.39 Å and half at 4.24 Å, +8.5; this order (1/3 at 3.39 Å and none at 4.24 Å), +10.9; 1/3 at 3.39 Å and all at 4.24 Å, +13.0. With each relaxed and with the full k-points, this state lies 9.5 meV per Ni below the state that parallel spins led to. The order that is lowest in the list ends 9.5 meV per Ni above this one. Some spins of a parallel start turned over by themselves, so there is no relaxed parallel state to compare with. The list leaves out further states, from +14.5 up.", "This order strains the crystal by up to 0.3% and shifts atoms by up to 0.10 Å, which is averaged out in the structure above. Before that averaging, Ni2 has 6 O at 1.96 to 2.12 Å.", "Band gap (rev-vdW-DF2): 0.25 eV, indirect. The least direct gap is 0.33 eV. That is in the zone of the magnetic cell, which is twice as large as the crystal's primitive cell and folds its bands."]}, "run_times": {"this_calculation": ["The learned potential PET-OMat, first guess at the structure, which DFT may not use (26 atoms): 15 s on 4 vCPUs (AMD EPYC).", "VASP, rev-vdW-DF2 single point, 26 runs: from 2.5 min (26 atoms, 75 k-points, light settings) to 60 min (52 atoms, 96 k-points, spin-polarised) on 32 vCPUs, summing to 5.2 h.", "The learned potential PET-OMat, finite-difference Hessian to precondition DFT's relaxation, 7 runs: from 10 s (26 atoms) to 17 s (52 atoms) on 4 vCPUs, summing to 94 s.", "VASP, rev-vdW-DF2 relaxation, 7 runs (spin-polarised): from 13 min (26 atoms, 75 k-points, 3 steps) to 5.7 h (52 atoms, 45 k-points, 13 steps) on 32 vCPUs (AMD EPYC), summing to 15 h.", "VASP, rev-vdW-DF2 single point with band energies (52 atoms, 96 k-points, bands at 65 k-points, spin-polarised): 2.9 h on 32 vCPUs (AMD EPYC).", "Together these used 743 vCPU-hours."]}}